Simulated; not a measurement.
{"material": "amorphous SiO₂/largely crystalline HfO₂ with an oxide layer of 75% Dy and 25% Cs", "family": "dipole layers between amorphous silica and largely crystalline hafnia", "design": {"dopant": "Dy", "codopant": "Cs", "share": 25}, "added_cations_1e14_per_cm2": {"Cs": 1.81, "Dy": 5.44}, "method": "Learned potentials made this structure. NEP89 quenched the two films, and PET-MAD relaxed them, and then, with every mass set to 25 u, melted the middle of the stack at 5000 K, held it at 3200 K for 4.5 ps, cooled it to 1400 K in 9 ps and then to 100 K, and relaxed it. r²SCAN in our DFT code at 500 eV (PAW, Γ point, dipole correction) then relaxed it for up to 12 steps, towards 0.12 eV/Å. Atoms tagged 0 stayed where the potentials put them, and those tagged 2 moved as one body. The undoped stacks' and crystalline oxides' values were calculated beforehand in our DFT code, with the same PAW files. A threshold shift is the vacuum step of a blank, which is the same stack with a layer of HfO₂, less this stack's. The learned potential is poor for open 4f shells, so it melted Y in place of Dy, and only the DFT relaxation tells the two apart. There Dy is trivalent, with its 4f electrons held in the core, so their levels are left out of the gap.", "check_against_measurements": "This method missed its check: for six elements, differences between mean shifts were 0.32 V off, where 0.25 was allowed and predicting no change gives 0.44. That supports a large change's direction, and not its size. The other quantities are unchecked. No measured shift was compared for Cs. Measured with Dy alone, in other stacks: about −0.25 V from a 1 nm cap, of which an unknown share reached the interface (Van Elshocht et al., Journal of Vacuum Science and Technology B 27, 209, 2009).", "limits": "There is no silicon channel, gate metal or fixed charge, and the layer was put at the interface by hand. The potentials have no explicit long-range electrostatics. PET-MAD's energies favour large dipoles more than r²SCAN's do, so it probably exaggerates differences between layers. The slab's free faces can set its gap. The melt's height is fixed by an assumed volume for each oxide, which the added thickness mostly repeats.", "note": "This is one small glass. Its step scatters from glass to glass by 0.6 to 1.2 V, depending on the layer, so only the mean of many is a prediction. A state's shares are as our DFT code divides it among the atoms, and another division would give other shares.", "caution": "Some of these results are doubtful; see the notes after them.", "zero_of_the_shifts": "The blank only adds HfO₂ to HfO₂, which should shift nothing, yet its vacuum step lies 0.26 ± 0.05 V from that of the stack with no layer, for an unknown cause. So the zero of these shifts is unsure by about that much, and those from the blank were mostly more negative than the measured ones.", "threshold_shift_of_all_cells_V": {"mean": -0.76, "standard_error": 0.079, "cells": 125, "mean_from_the_stack_with_no_layer": -0.489}, "r2SCAN": {"vacuum_step_hafnia_less_silica_eV": -1.357, "slab_gap_eV": 3.404, "highest_filled_state_shares": {"O": 0.92, "Si": 0.0, "Hf": 0.06, "Cs": 0.01, "Dy": 0.0}, "lowest_empty_state_shares": {"O": 0.41, "Si": 0.0, "Hf": 0.58, "Cs": 0.0, "Dy": 0.0}, "threshold_shift_V": 0.473, "largest_force_left_eV_per_angstrom": 0.058, "dopants": {"Cs": {"effective_coordination_number": 4.78, "oxygen_bond_angstrom": 3.019, "share_of_its_oxygens_on_Si": 0.4, "share_of_its_oxygens_on_Hf": 0.5}, "Dy": {"effective_coordination_number": 5.28, "oxygen_bond_angstrom": 2.264, "share_of_its_oxygens_on_Si": 0.15, "share_of_its_oxygens_on_Hf": 0.85}}, "Si_O_Si_bridges": 46, "oxygens_on_one_Si": 4, "O_O_bonds": 0}, "structure_from_the_learned_potentials": {"cell_angstrom": [10.5, 10.5, 30.0], "elements": "O Si O O O O Si O O O Si O O Si O O Si Si Si O O Si O O O Si Si O Si O O O Si O O Si Si O O Si O Si O Si O O O O Si Si O O Si O O Si O O Si O O O O O O O Si O O O Si O O O Hf O O O O O Hf O O Hf O O Hf O O O Hf O O O Hf O O O Hf O Hf O O O O O O O O O O O Hf O O Hf Hf Hf O O Hf O O Hf Hf Hf Hf Hf Hf Hf O O O Hf Hf Hf O O O O O O Hf O O O O Cs O Cs O Dy Dy Dy O Dy Dy Dy O O O O", "tags": "010010001011001101110100101100110100100110001000000100100001011101101111112212221112112212212112212111222112122222112122222121222111111121111212111111111111111111", "positions_angstrom": [[7.891, 5.193, 6.617], [9.248, 2.066, 10.781], [6.822, 0.282, 8.347], [1.609, 0.13, 8.298], [2.074, 1.573, 10.455], [0.536, 1.276, 6.176], [8.693, 3.921, 7.282], [8.406, 7.182, 8.319], [3.79, 9.009, 12.598], [0.491, 7.145, 8.211], [8.667, 4.844, 10.316], [7.802, 1.764, 10.154], [2.058, 3.404, 5.668], [9.74, 7.282, 9.257], [9.632, 6.118, 10.393], [7.091, 8.881, 10.18], [4.563, 2.6, 8.556], [1.185, 8.389, 11.119], [3.675, 4.234, 11.014], [7.151, 5.294, 10.623], [5.439, 8.671, 8.051], [0.394, 0.426, 12.73], [3.94, 5.146, 5.529], [1.858, 6.798, 5.938], [2.831, 5.316, 10.165], [4.308, 0.776, 6.227], [5.848, 6.135, 11.11], [1.15, 9.921, 11.697], [6.03, 9.64, 9.201], [7.02, 7.79, 6.144], [6.202, 9.921, 12.412], [1.578, 1.488, 13.079], [7.302, 1.797, 8.613], [10.326, 8.472, 10.179], [4.41, 7.724, 5.783], [0.564, 7.515, 6.615], [7.127, 8.693, 11.82], [9.622, 7.086, 5.987], [4.414, 2.258, 5.479], [2.659, 1.864, 11.939], [8.572, 8.545, 12.383], [1.221, 1.483, 9.1], [6.127, 2.892, 8.654], [3.434, 6.524, 6.265], [4.893, 4.998, 11.796], [3.928, 3.719, 7.602], [5.436, 10.142, 5.87], [4.317, 1.161, 7.819], [8.194, 6.815, 6.738], [3.628, 3.622, 6.013], [8.135, 2.38, 7.329], [1.196, 7.542, 12.511], [0.884, 2.815, 6.597], [3.536, 6.479, 7.875], [10.183, 1.657, 9.52], [1.424, 10.497, 6.676], [8.848, 4.271, 8.842], [2.868, 0.084, 5.939], [5.616, 8.594, 6.434], [9.206, 3.638, 11.271], [0.703, 9.109, 6.357], [6.314, 7.264, 12.156], [2.853, 3.462, 12.158], [4.824, 10.109, 10.199], [10.112, 3.799, 6.508], [4.128, 3.005, 10.052], [3.366, 6.706, 9.486], [1.507, 2.741, 8.113], [4.926, 6.831, 9.98], [8.232, 9.072, 15.256], [4.672, 10.106, 11.842], [2.429, 7.898, 10.113], [3.382, 2.983, 19.663], [2.666, 0.783, 17.113], [10.063, 0.5, 22.992], [8.315, 9.884, 22.705], [9.899, 4.954, 20.836], [6.563, 9.562, 24.517], [8.314, 7.16, 22.513], [8.31, 1.91, 22.506], [1.659, 9.56, 16.911], [3.046, 5.415, 20.914], [4.056, 1.081, 12.209], [4.812, 8.414, 24.094], [2.096, 7.782, 18.01], [7.398, 0.603, 17.094], [1.312, 8.416, 24.098], [1.311, 4.637, 22.708], [7.991, 1.873, 14.599], [4.812, 9.884, 22.702], [8.312, 3.161, 24.092], [6.607, 0.475, 20.894], [8.313, 4.635, 22.705], [10.282, 7.76, 20.319], [8.573, 8.826, 20.772], [3.063, 1.869, 24.461], [3.067, 7.12, 24.47], [8.713, 2.155, 19.449], [6.562, 5.749, 22.996], [6.489, 8.457, 20.922], [8.826, 0.475, 15.458], [10.258, 0.101, 17.054], [4.81, 4.636, 22.706], [6.559, 7.121, 24.465], [6.561, 1.869, 24.459], [9.971, 10.417, 20.937], [6.27, 3.023, 19.733], [4.808, 7.161, 22.51], [1.392, 10.011, 18.977], [4.81, 1.91, 22.505], [10.059, 1.868, 24.464], [1.312, 9.885, 22.705], [3.062, 0.5, 22.99], [1.309, 7.163, 22.515], [9.742, 7.293, 17.349], [8.077, 3.884, 20.37], [8.314, 8.413, 24.096], [4.981, 9.787, 20.533], [3.061, 9.562, 24.518], [1.309, 1.912, 22.508], [4.811, 3.161, 24.091], [10.064, 9.56, 24.521], [10.06, 7.118, 24.474], [9.692, 6.219, 19.034], [10.062, 5.751, 22.999], [2.83, 1.144, 19.028], [1.31, 3.163, 24.094], [6.564, 0.498, 22.99], [3.061, 5.751, 22.998], [6.039, 6.999, 19.551], [0.833, 5.197, 18.462], [1.004, 2.082, 19.334], [6.515, 5.398, 20.866], [3.94, 7.332, 17.278], [6.912, 1.186, 18.961], [4.691, 4.317, 20.274], [6.561, 4.309, 24.519], [3.089, 10.474, 20.845], [4.919, 0.5, 18.901], [8.29, 9.972, 19.114], [7.991, 7.411, 19.325], [10.061, 4.308, 24.521], [10.116, 0.678, 19.074], [3.06, 4.309, 24.521], [5.964, 7.692, 17.602], [4.74, 5.588, 18.765], [3.6, 8.898, 16.099], [7.772, 4.529, 14.051], [10.349, 10.329, 14.108], [5.04, 1.012, 15.179], [9.647, 1.182, 12.031], [0.915, 6.19, 16.38], [1.387, 4.048, 20.253], [9.836, 7.964, 13.992], [3.19, 6.27, 15.787], [1.891, 8.343, 20.312], [2.865, 7.829, 14.1], [7.949, 8.62, 17.319], [4.219, 8.142, 19.608], [1.143, 8.311, 15.369], [8.249, 4.854, 18.746], [10.13, 5.997, 14.778]]}, "structure_after_r2SCAN": {"cell_angstrom": [10.5, 10.5, 30.0], "elements": "O Si O O O O Si O O O Si O O Si O O Si Si Si O O Si O O O Si Si O Si O O O Si O O Si Si O O Si O Si O Si O O O O Si Si O O Si O O Si O O Si O O O O O O O Si O O O Si O O O Hf O O O O O Hf O O Hf O O Hf O O O Hf O O O Hf O O O Hf O Hf O O O O O O O O O O O Hf O O Hf Hf Hf O O Hf O O Hf Hf Hf Hf Hf Hf Hf O O O Hf Hf Hf O O O O O O Hf O O O O Cs O Cs O Dy Dy Dy O Dy Dy Dy O O O O", "tags": "010010001011001101110100101100110100100110001000000100100001011101101111112212221112112212212112212111222112122222112122222121222111111121111212111111111111111111", "positions_angstrom": [[7.891, 5.193, 6.617], [9.264, 2.005, 10.779], [6.822, 0.282, 8.347], [1.609, 0.13, 8.298], [2.049, 1.584, 10.468], [0.536, 1.276, 6.176], [8.693, 3.921, 7.282], [8.406, 7.182, 8.319], [3.784, 8.888, 12.565], [0.491, 7.145, 8.211], [8.706, 4.803, 10.333], [7.802, 1.765, 10.158], [2.058, 3.404, 5.668], [9.74, 7.282, 9.257], [9.63, 6.114, 10.398], [7.082, 8.861, 10.158], [4.563, 2.6, 8.556], [1.235, 8.359, 11.031], [3.674, 4.195, 11.034], [7.178, 5.203, 10.675], [5.439, 8.671, 8.051], [0.396, 0.296, 12.71], [3.94, 5.146, 5.529], [1.858, 6.798, 5.938], [2.842, 5.301, 10.196], [4.308, 0.776, 6.227], [5.88, 6.073, 11.115], [1.221, 9.864, 11.658], [6.03, 9.64, 9.201], [7.02, 7.79, 6.144], [6.176, 9.863, 12.401], [1.528, 1.417, 13.085], [7.302, 1.797, 8.613], [10.348, 8.482, 10.144], [4.41, 7.724, 5.783], [0.564, 7.515, 6.615], [7.13, 8.666, 11.792], [9.622, 7.086, 5.987], [4.414, 2.258, 5.479], [2.626, 1.813, 11.966], [8.603, 8.56, 12.277], [1.221, 1.483, 9.1], [6.127, 2.892, 8.654], [3.434, 6.524, 6.265], [4.888, 4.972, 11.821], [3.928, 3.719, 7.602], [5.436, 10.142, 5.87], [4.317, 1.161, 7.819], [8.194, 6.815, 6.738], [3.628, 3.622, 6.013], [8.135, 2.38, 7.329], [1.224, 7.404, 12.345], [0.884, 2.815, 6.597], [3.536, 6.479, 7.875], [10.173, 1.615, 9.496], [1.424, 10.497, 6.676], [8.848, 4.271, 8.842], [2.868, 0.084, 5.939], [5.616, 8.594, 6.434], [9.27, 3.584, 11.259], [0.703, 9.109, 6.357], [6.348, 7.221, 12.139], [2.859, 3.414, 12.185], [4.81, 10.086, 10.194], [10.112, 3.799, 6.508], [4.129, 2.983, 10.059], [3.406, 6.668, 9.478], [1.507, 2.741, 8.113], [4.973, 6.748, 9.96], [8.255, 8.544, 15.052], [4.638, 10.027, 11.835], [2.486, 7.898, 10.039], [3.328, 2.292, 19.449], [2.57, 0.188, 16.985], [10.006, -0.28, 22.787], [8.259, 9.104, 22.5], [9.836, 4.274, 20.602], [6.507, 8.782, 24.312], [8.258, 6.38, 22.308], [8.254, 1.13, 22.301], [1.571, 8.97, 16.746], [2.997, 4.712, 20.698], [4.007, 0.995, 12.227], [4.756, 7.634, 23.889], [2.023, 7.144, 17.766], [7.312, -0.081, 16.938], [1.255, 7.636, 23.893], [1.255, 3.858, 22.503], [7.93, 1.431, 14.608], [4.756, 9.105, 22.498], [8.255, 2.381, 23.887], [6.565, -0.32, 20.698], [8.257, 3.855, 22.501], [10.221, 7.042, 20.086], [8.5, 8.091, 20.552], [3.007, 1.089, 24.256], [3.011, 6.34, 24.265], [8.644, 1.458, 19.289], [6.506, 4.969, 22.792], [6.424, 7.678, 20.688], [8.77, -0.034, 15.343], [10.185, -0.498, 16.919], [4.754, 3.857, 22.501], [6.503, 6.341, 24.26], [6.505, 1.089, 24.254], [9.911, 9.66, 20.752], [6.212, 2.304, 19.554], [4.752, 6.382, 22.305], [1.319, 9.323, 18.812], [4.754, 1.131, 22.301], [10.002, 1.088, 24.26], [1.255, 9.106, 22.5], [3.006, -0.28, 22.786], [1.253, 6.384, 22.31], [9.702, 6.66, 17.117], [8.024, 3.203, 20.148], [8.257, 7.634, 23.891], [4.921, 9.015, 20.332], [3.005, 8.782, 24.313], [1.252, 1.133, 22.303], [4.754, 2.381, 23.886], [10.008, 8.78, 24.316], [10.003, 6.338, 24.269], [9.642, 5.534, 18.767], [10.005, 4.971, 22.794], [2.77, 0.448, 18.901], [1.254, 2.384, 23.889], [6.508, -0.282, 22.785], [3.005, 4.972, 22.793], [6.005, 6.258, 19.273], [0.788, 4.543, 18.186], [0.946, 1.394, 19.204], [6.461, 4.684, 20.654], [3.887, 6.768, 17.037], [6.847, 0.473, 18.81], [4.639, 3.611, 20.062], [6.505, 3.53, 24.314], [3.028, 9.694, 20.655], [4.854, -0.221, 18.746], [8.247, 9.27, 18.913], [7.942, 6.714, 19.063], [10.005, 3.529, 24.317], [10.054, 0.0, 18.933], [3.004, 3.53, 24.316], [5.934, 6.994, 17.331], [4.723, 4.835, 18.533], [3.552, 8.377, 15.939], [7.635, 4.067, 14.045], [10.391, 10.055, 14.034], [4.969, 0.667, 15.189], [9.656, 1.081, 12.011], [0.869, 5.633, 16.061], [1.331, 3.398, 19.988], [9.849, 7.58, 13.739], [3.155, 5.776, 15.497], [1.823, 7.608, 20.083], [2.89, 7.462, 13.913], [7.903, 7.992, 17.082], [4.176, 7.409, 19.329], [1.101, 7.798, 15.152], [8.19, 4.156, 18.514], [10.069, 5.572, 14.445]]}, "notes_on_the_results": {"known_limit": "Where our DFT code holds a lanthanide's 4f shell in the core, it uses pslibrary's PAW files with an added f projector. That projector was set by agreement with VASP, so a repeat in VASP isn't wholly independent. "}, "run_times": ["melt and quench of 2 cells with the learned potential PET-MAD, 64 runs (162 atoms): 1,912 to 5,877 s each on 4 vCPUs (AMD EPYC, Intel Xeon).", "r²SCAN relaxation in our DFT code, 126 runs (162 atoms): 134 to 1,678 s each on 16 vCPUs (AMD EPYC, Intel Xeon).", "HSE06 single point in our DFT code, 4 runs (162 atoms): 499 to 772 s each on 16 vCPUs (AMD EPYC)."]}